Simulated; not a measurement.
{"material": "amorphous SiO₂/largely crystalline HfO₂ with an oxide layer of 50% La and 50% Ta", "family": "dipole layers between amorphous silica and largely crystalline hafnia", "design": {"dopant": "La", "codopant": "Ta", "share": 50}, "added_cations_1e14_per_cm2": {"La": 3.63, "Ta": 3.63}, "method": "Learned potentials made this structure. NEP89 quenched the two films, and PET-MAD relaxed them, and then, with every mass set to 25 u, melted the middle of the stack at 5000 K, held it at 3200 K for 4.5 ps, cooled it to 1400 K in 9 ps and then to 100 K, and relaxed it. r²SCAN at 500 eV (PAW, Γ point, dipole correction) then relaxed it for up to 12 steps, towards 0.12 eV/Å. Atoms tagged 0 stayed where the potentials put them, and those tagged 2 moved as one body. The undoped stacks' and crystalline oxides' values were calculated beforehand in the DFT code, with the same PAW files. A threshold shift is the vacuum step of a blank, which is the same stack with a layer of HfO₂, less this stack's.", "check_against_measurements": "This method missed its check: for six elements, differences between mean shifts were 0.32 V off, where 0.25 was allowed and predicting no change gives 0.44. That supports a large change's direction, and not its size. The other quantities are unchecked.", "limits": "There is no silicon channel, gate metal or fixed charge, and the layer was put at the interface by hand. The potentials have no explicit long-range electrostatics. PET-MAD's energies favour large dipoles more than r²SCAN's do, so it probably exaggerates differences between layers. The slab's free faces can set its gap. The melt's height is fixed by an assumed volume for each oxide, which the added thickness mostly repeats.", "note": "This is one small glass. Its step scatters from glass to glass by 0.6 to 1.2 V, depending on the layer, so only the mean of many is a prediction. A state's shares are as the DFT code divides it among the atoms, and another division would give other shares.", "zero_of_the_shifts": "The blank only adds HfO₂ to HfO₂, which should shift nothing, yet its vacuum step lies 0.26 ± 0.05 V from that of the stack with no layer, for an unknown cause. So the zero of these shifts is unsure by about that much, and those from the blank were mostly more negative than the measured ones.", "threshold_shift_of_all_cells_V": {"mean": -0.384, "standard_error": 0.066, "cells": 128, "mean_from_the_stack_with_no_layer": -0.119}, "r2SCAN": {"vacuum_step_hafnia_less_silica_eV": -0.823, "slab_gap_eV": 3.788, "highest_filled_state_shares": {"O": 0.95, "Si": 0.0, "Hf": 0.05, "Ta": 0.0, "La": 0.0}, "lowest_empty_state_shares": {"O": 0.33, "Si": 0.01, "Hf": 0.04, "Ta": 0.58, "La": 0.04}, "threshold_shift_V": -0.77, "largest_force_left_eV_per_angstrom": 0.903, "dopants": {"La": {"effective_coordination_number": 4.94, "oxygen_bond_angstrom": 2.42, "share_of_its_oxygens_on_Si": 0.26, "share_of_its_oxygens_on_Hf": 0.53}, "Ta": {"effective_coordination_number": 5.33, "oxygen_bond_angstrom": 1.956, "share_of_its_oxygens_on_Si": 0.2, "share_of_its_oxygens_on_Hf": 0.6}}, "Si_O_Si_bridges": 44, "oxygens_on_one_Si": 8, "O_O_bonds": 0}, "structure_from_the_learned_potentials": {"cell_angstrom": [10.5, 10.5, 29.0], "elements": "O O O Si O Si O Si O O O Si Si O Si O Si O O Si O O O Si Si O O O Si Si O Si O Si O Si O Si O Si O O Si O Si O O O O Si O O O O O O O O O O Si O Si O Si O O O O O Si O O O O O Hf O Hf Hf Hf Hf O O O O Hf O O Hf O O Hf O O Hf O O Hf O O O Hf O O O O Hf O Hf Hf O O O Hf O Hf O Hf O Hf O O Hf O O O O O O O O O O Hf Hf O Hf O Hf O O Hf O O O O O O Ta Ta O O O O Ta O O Ta O O O La La La O O La", "tags": "000101100101110000010110110111000110101010011011010010101100001101010001111121112211212122222212221121112121221222111212111222212112112122122112111111111111111111111111", "positions_angstrom": [[5.747, 2.725, 7.352], [1.735, 3.892, 5.384], [0.318, 4.396, 7.53], [6.247, 3.034, 8.838], [6.294, 5.914, 7.212], [8.328, 3.508, 12.855], [2.326, 4.061, 9.51], [0.259, 4.372, 5.903], [9.318, 0.576, 5.122], [1.136, 6.485, 12.329], [5.131, 6.697, 5.117], [4.616, 6.86, 11.881], [1.116, 4.96, 8.86], [3.488, 3.432, 11.701], [8.843, 1.992, 5.782], [10.344, 5.91, 5.5], [7.461, 5.685, 8.314], [9.013, 8.357, 5.762], [1.593, 8.544, 7.486], [4.096, 9.957, 12.346], [6.5, 4.325, 5.162], [5.806, 9.333, 9.38], [5.426, 8.749, 16.49], [5.953, 2.95, 5.763], [1.775, 7.849, 8.93], [4.17, 8.404, 11.83], [3.918, 0.04, 8.349], [0.102, 5.32, 10.108], [0.123, 6.679, 11.077], [4.364, 9.01, 8.66], [9.634, 3.344, 5.292], [9.035, 6.769, 5.964], [1.346, 0.962, 8.155], [3.734, 4.303, 10.391], [8.479, 2.256, 11.808], [6.416, 5.857, 5.583], [10.122, 0.337, 12.383], [2.049, 9.017, 6.004], [6.504, 1.581, 9.52], [10.226, 0.905, 8.185], [7.26, 6.388, 9.749], [4.352, 7.884, 7.455], [3.193, 3.701, 6.112], [1.887, 6.313, 8.467], [7.642, 6.233, 11.318], [0.735, 9.336, 5.146], [0.622, 7.9, 10.081], [7.857, 4.743, 11.884], [9.304, 1.963, 7.351], [6.297, 0.148, 10.291], [8.743, 6.346, 7.537], [9.842, 10.011, 7.458], [4.068, 5.906, 10.68], [4.4, 3.028, 5.199], [2.619, 9.896, 16.459], [3.531, 5.275, 6.593], [5.05, 3.808, 9.588], [3.133, 8.454, 9.568], [7.236, 1.981, 5.447], [2.794, 10.474, 6.111], [9.833, 9.723, 5.858], [7.792, 6.409, 5.009], [9.067, 0.822, 11.249], [7.764, 10.357, 10.948], [3.943, 6.858, 6.219], [9.834, 1.035, 9.783], [7.516, 4.09, 8.632], [9.078, 6.988, 11.553], [2.828, 7.73, 5.406], [3.059, 2.506, 7.234], [2.815, 0.906, 7.464], [6.272, 6.764, 12.096], [1.707, 7.244, 18.014], [9.15, 0.505, 16.137], [7.815, 6.415, 15.359], [9.754, 3.716, 13.61], [0.534, 5.596, 23.561], [1.899, 8.245, 20.302], [9.348, 4.055, 18.641], [0.381, 1.232, 19.86], [2.285, 8.26, 22.456], [7.533, 5.597, 23.561], [4.028, 2.693, 18.346], [9.041, 0.253, 19.641], [7.535, 6.849, 21.977], [5.771, 2.874, 20.282], [9.284, 8.26, 22.459], [5.632, 0.299, 19.769], [7.532, 4.125, 22.173], [5.781, 3.009, 22.463], [0.533, 9.375, 22.173], [9.282, 4.449, 23.988], [7.535, 0.344, 23.567], [7.532, 1.598, 21.985], [5.117, 1.057, 16.09], [0.534, 0.344, 23.567], [5.788, 9.697, 23.988], [2.284, 4.447, 23.991], [2.135, 9.226, 18.478], [0.348, 10.154, 18.276], [7.536, 9.378, 22.17], [5.752, 6.351, 18.094], [7.67, 6.915, 19.718], [2.701, 0.245, 12.533], [5.778, 1.641, 23.94], [9.249, 2.739, 20.334], [2.282, 6.889, 23.929], [0.57, 6.826, 19.796], [5.783, 6.892, 23.931], [4.032, 5.596, 23.559], [5.69, 4.291, 18.545], [4.03, 4.123, 22.171], [9.282, 9.696, 23.991], [9.285, 1.639, 23.94], [5.976, 9.185, 18.543], [1.92, 4.331, 13.902], [3.8, 6.757, 17.612], [2.281, 1.637, 23.942], [9.454, 6.494, 16.324], [5.781, 4.451, 23.985], [4.027, 1.535, 19.944], [2.268, 2.736, 20.366], [9.378, 7.816, 20.346], [2.281, 3.006, 22.466], [0.533, 6.848, 21.976], [4.034, 6.849, 21.976], [2.286, 9.694, 23.986], [6.153, 8.127, 20.241], [9.286, 6.89, 23.933], [4.025, 8.592, 18.54], [0.72, 4.86, 19.453], [0.533, 1.596, 21.984], [1.866, 8.234, 14.277], [5.908, 4.012, 16.608], [9.282, 3.009, 22.465], [2.201, 3.708, 18.542], [4.03, 1.598, 21.984], [5.786, 8.26, 22.457], [7.506, 4.941, 19.458], [4.036, 0.344, 23.566], [4.038, 9.376, 22.173], [9.414, 6.202, 18.362], [7.433, 1.496, 19.782], [0.534, 4.124, 22.174], [5.146, 0.304, 11.428], [7.244, 0.257, 17.886], [3.483, 6.339, 15.708], [7.817, 8.338, 18.168], [0.974, 1.938, 14.685], [9.045, 9.861, 17.624], [0.624, 3.759, 15.172], [0.524, 5.976, 15.166], [2.381, 0.367, 19.642], [3.64, 5.145, 18.754], [9.806, 8.508, 16.404], [2.14, 6.442, 14.077], [9.56, 4.221, 16.548], [7.643, 2.798, 18.249], [4.343, 9.991, 15.67], [4.727, 9.812, 13.854], [1.817, 3.908, 16.608], [7.17, 3.397, 14.005], [7.223, 2.094, 16.032], [0.467, 10.123, 14.549], [1.661, 2.351, 12.32], [3.994, 6.253, 13.255], [0.384, 2.516, 18.385], [5.914, 5.473, 14.822]]}, "structure_after_r2SCAN": {"cell_angstrom": [10.5, 10.5, 29.0], "elements": "O O O Si O Si O Si O O O Si Si O Si O Si O O Si O O O Si Si O O O Si Si O Si O Si O Si O Si O Si O O Si O Si O O O O Si O O O O O O O O O O Si O Si O Si O O O O O Si O O O O O Hf O Hf Hf Hf Hf O O O O Hf O O Hf O O Hf O O Hf O O Hf O O O Hf O O O O Hf O Hf Hf O O O Hf O Hf O Hf O Hf O O Hf O O O O O O O O O O Hf Hf O Hf O Hf O O Hf O O O O O O Ta Ta O O O O Ta O O Ta O O O La La La O O La", "tags": "000101100101110000010110110111000110101010011011010010101100001101010001111121112211212122222212221121112121221222111212111222212112112122122112111111111111111111111111", "positions_angstrom": [[5.747, 2.725, 7.352], [1.735, 3.892, 5.384], [0.318, 4.396, 7.53], [6.273, 3.011, 8.831], [6.294, 5.914, 7.212], [8.1, 3.333, 12.69], [2.302, 4.034, 9.504], [0.259, 4.372, 5.903], [9.318, 0.576, 5.122], [1.12, 6.629, 12.175], [5.131, 6.697, 5.117], [4.619, 6.792, 11.82], [1.111, 4.961, 8.852], [3.498, 3.337, 11.618], [8.843, 1.992, 5.782], [10.344, 5.91, 5.5], [7.461, 5.685, 8.314], [9.013, 8.357, 5.762], [1.593, 8.544, 7.486], [4.094, 9.941, 12.183], [6.5, 4.325, 5.162], [5.798, 9.279, 9.304], [4.833, 7.923, 15.851], [5.953, 2.95, 5.763], [1.735, 7.852, 8.927], [4.24, 8.354, 11.828], [3.918, 0.04, 8.349], [0.062, 5.306, 10.063], [0.035, 6.686, 10.979], [4.328, 8.997, 8.652], [9.634, 3.344, 5.292], [9.035, 6.769, 5.964], [1.346, 0.962, 8.155], [3.745, 4.262, 10.352], [8.348, 2.094, 11.65], [6.416, 5.857, 5.583], [10.034, 0.167, 12.283], [2.049, 9.017, 6.004], [6.552, 1.528, 9.442], [10.226, 0.905, 8.185], [7.235, 6.398, 9.726], [4.352, 7.884, 7.455], [3.193, 3.701, 6.112], [1.899, 6.311, 8.491], [7.577, 6.136, 11.292], [0.735, 9.336, 5.146], [0.486, 7.908, 9.965], [7.662, 4.587, 11.721], [9.304, 1.963, 7.351], [6.329, 0.083, 10.186], [8.743, 6.346, 7.537], [9.842, 10.011, 7.458], [4.068, 5.866, 10.594], [4.4, 3.028, 5.199], [1.968, 9.746, 16.154], [3.531, 5.275, 6.593], [5.055, 3.753, 9.563], [3.09, 8.461, 9.571], [7.236, 1.981, 5.447], [2.794, 10.474, 6.111], [9.833, 9.723, 5.858], [7.792, 6.409, 5.009], [9.024, 0.698, 11.159], [7.797, 10.195, 10.763], [3.943, 6.858, 6.219], [9.881, 1.026, 9.773], [7.516, 4.09, 8.632], [9.02, 6.863, 11.562], [2.828, 7.73, 5.406], [3.059, 2.506, 7.234], [2.815, 0.906, 7.464], [6.25, 6.713, 12.065], [1.219, 6.885, 17.564], [8.737, 0.22, 15.734], [7.677, 6.19, 14.952], [9.532, 3.64, 13.364], [0.1, 5.227, 23.083], [1.528, 7.827, 19.847], [8.93, 3.728, 18.148], [-0.012, 0.937, 19.404], [1.851, 7.891, 21.978], [7.099, 5.227, 23.083], [3.588, 2.326, 17.925], [8.616, -0.068, 19.201], [7.101, 6.48, 21.5], [5.358, 2.507, 19.816], [8.849, 7.89, 21.981], [5.262, -0.055, 19.334], [7.098, 3.756, 21.696], [5.346, 2.64, 21.985], [0.099, 9.006, 21.696], [8.848, 4.079, 23.51], [7.101, -0.025, 23.089], [7.097, 1.229, 21.508], [4.607, -0.018, 16.374], [0.1, -0.026, 23.09], [5.354, 9.328, 23.511], [1.849, 4.077, 23.513], [1.649, 8.883, 18.063], [-0.067, 9.899, 17.887], [7.102, 9.008, 21.692], [5.313, 5.806, 17.412], [7.231, 6.62, 19.225], [2.676, 0.144, 12.033], [5.344, 1.272, 23.462], [8.834, 2.42, 19.851], [1.848, 6.52, 23.451], [0.118, 6.468, 19.367], [5.349, 6.522, 23.453], [3.598, 5.227, 23.081], [5.246, 3.866, 18.107], [3.596, 3.754, 21.693], [8.847, 9.326, 23.514], [8.851, 1.27, 23.462], [5.511, 8.949, 17.903], [1.732, 4.215, 13.507], [3.359, 6.354, 17.292], [1.847, 1.267, 23.464], [9.266, 6.243, 15.966], [5.347, 4.082, 23.507], [3.622, 1.104, 19.473], [1.81, 2.335, 19.909], [8.939, 7.528, 19.871], [1.847, 2.637, 21.988], [0.099, 6.479, 21.498], [3.6, 6.48, 21.498], [1.852, 9.325, 23.509], [5.657, 7.784, 19.593], [8.852, 6.52, 23.455], [3.557, 8.304, 17.892], [0.285, 4.52, 19.025], [0.099, 1.227, 21.506], [2.353, 8.134, 14.216], [5.392, 3.448, 16.182], [8.847, 2.639, 21.987], [1.796, 3.388, 18.155], [3.596, 1.228, 21.506], [5.352, 7.891, 21.979], [7.046, 4.64, 18.971], [3.602, -0.026, 23.089], [3.604, 9.007, 21.695], [8.966, 5.895, 17.972], [7.029, 1.183, 19.311], [0.099, 3.754, 21.696], [5.238, 0.256, 11.366], [6.865, -0.026, 17.447], [3.087, 5.772, 15.454], [7.367, 8.047, 17.615], [0.817, 1.787, 14.31], [8.644, 9.562, 17.23], [0.443, 3.596, 14.778], [0.364, 5.908, 14.788], [1.968, -0.036, 19.267], [3.262, 4.794, 18.513], [9.54, 8.278, 16.041], [2.058, 6.253, 13.84], [9.422, 4.065, 16.155], [7.27, 2.457, 17.724], [3.688, 9.284, 15.309], [4.531, 10.059, 13.765], [1.611, 3.694, 16.237], [6.954, 3.057, 13.797], [6.482, 1.527, 15.584], [0.22, 9.989, 14.47], [1.633, 2.163, 11.976], [3.956, 6.089, 13.122], [-0.006, 2.21, 17.901], [5.646, 5.336, 14.831]]}, "run_times": ["melt and quench of 2 cells with the learned potential PET-MAD, 64 runs (168 atoms): 2,310 to 6,753 s each on 4 vCPUs (AMD EPYC, Intel Xeon).", "r²SCAN relaxation, 128 runs (168 atoms): 128 to 709 s each on 16 vCPUs (AMD EPYC, Intel Xeon).", "HSE06 single point, 4 runs (168 atoms): 451 to 754 s each on 16 vCPUs (AMD EPYC)."]}